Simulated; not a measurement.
{"formula": "ZnS", "space_group": "R3m", "property": "relaxed structure and formation energy", "method": {"name": "r²SCAN", "program": "dft", "known_error": "On compounds other than oxides and halides in our tests, it missed measured formation enthalpies by 0.06 eV per atom and volumes by 1.6% on average. Its competing phases and elements may have used any of our builds. Put on one zero, their energies agreed within 0.13 meV per atom in nine of ten, but about one magnetic run in fifty ended in another state."}, "notes": ["A learned potential took the relaxation's first steps, and DFT finished it. No distortion of lower symmetry was looked for, except any that an order of spins or orbitals brings, so the crystal may be unstable against one.", "The hull is built from a list of measured and predicted phases of these elements, in the same method. Most of those were relaxed by a learned potential and then loosely by DFT, which in a few left the potential's cell as it was.", "A label such as Zn1 counts that element's sites, in the structure's order.", "The formation energy is relative to hcp Zn and orthorhombic S₈.", "The gap in r²SCAN is typically 20 to 30% too narrow, by our tests."], "values": {"formation_energy_eV_per_atom": -0.981, "energy_above_hull_meV_per_atom": 0, "cohesive_energy_eV_per_atom": 3.19, "band_gap_eV": 2.71, "gap_is_direct": true, "least_direct_gap_eV": 2.71, "density_g_per_cm3": 4.13, "volume_Å3_per_atom": 19.57, "magnetic_order": "none", "dimensions_of_bonding": 3, "is_polar": true, "nearest_neighbours_Å": {"Zn–S": 2.33}, "neighbours": {"Zn1, Zn2, Zn3, Zn4, Zn5, Zn6, Zn7, Zn8, Zn9, Zn10, Zn11, Zn12, Zn13, Zn14, Zn15 and Zn16": "4 S at 2.33 to 2.34 Å [ZnS₄ tetrahedron]", "S1, S2, S3, S4, S5, S6, S7, S8, S9, S10, S11, S12, S13, S14, S15 and S16": "4 Zn at 2.33 to 2.34 Å"}, "shortest_distances_of_other_pairs_Å": {"Zn–Zn": 3.81}, "lowest_mixture_of_other_formulas": [{"formula": "ZnS2", "space_group": "Pa-3", "share_of_atoms": 0.75, "formation_energy_eV_per_atom": -0.51, "structure_is_from": "the Materials Project"}, {"formula": "Zn", "share_of_atoms": 0.25}], "energy_above_that_mixture_meV_per_atom": -599}, "measured": ["Measured at an unlisted temperature: a = 3.820 Å and c = 150.240 Å (Mardix et al., Acta Crystallographica 22, 808, 1967; COD 2310813). The relaxed volume is 1.0% smaller. In the measured cell, the relaxed fractional coordinates put every atom within 0.02 Å of its measured place.", "Measured on ZnS (β, F-43m): band gap 3.6 eV (0 K).", "Measured on ZnS (sphalerite, F-43m): band gap 3.8 eV (p-type).", "Measured on ZnS (β, F-43m): band gap 3.54 eV (300 K).", "Measured on ZnS (cubic, F-43m): band gap 3.68 eV (298 K).", "Measured on ZnS (cubic, F-43m): band gap 3.8 eV (single crystal).", "Measured on ZnS (β, F-43m): cohesive energy 3.17 eV per atom (298 K).", "Measured on ZnS (phase not stated): cohesive energy 3.18 eV per atom (heats of formation).", "Measured on ZnS (phase not stated): cohesive energy 3.12 eV per atom (heats of formation).", "Measured on ZnS (hexagonal, P63mc): density 4.09 g/cm³.", "Measured on ZnS (β, hexagonal 6mm, P63mc): density 4.1 g/cm³ (single crystal).", "Measured on ZnS (wurtzite, P63mc): density 4.075 g/cm³.", "Measured on ZnS (phase not stated): formation enthalpy -205.6 kJ/mol (298 K).", "Measured on ZnS (phase not stated): formation enthalpy -48.5 kcal/mol (298 K).", "Measured on ZnS (F-43m): formation enthalpy -206.1 kJ/mol, or -1.068 eV/atom.", "Measured: volume 19.78 Å³/atom (48-layer polytype, diffraction)."], "structure": {"cell": {"a": 3.811, "c": 149.437}, "sites": [["Zn", "3a", 0, 0, 0], ["Zn", "3a", 0, 0, 0.0417], ["Zn", "3a", 0, 0, 0.1042], ["Zn", "3a", 0, 0, 0.1667], ["Zn", "3a", 0, 0, 0.2292], ["Zn", "3a", 0, 0, 0.2917], ["Zn", "3a", 0, 0, 0.3542], ["Zn", "3a", 0, 0, 0.4167], ["Zn", "3a", 0, 0, 0.4792], ["Zn", "3a", 0, 0, 0.5209], ["Zn", "3a", 0, 0, 0.5834], ["Zn", "3a", 0, 0, 0.6458], ["Zn", "3a", 0, 0, 0.7292], ["Zn", "3a", 0, 0, 0.7917], ["Zn", "3a", 0, 0, 0.875], ["Zn", "3a", 0, 0, 0.9375], ["S", "3a", 0, 0, 0.0156], ["S", "3a", 0, 0, 0.0573], ["S", "3a", 0, 0, 0.1198], ["S", "3a", 0, 0, 0.1823], ["S", "3a", 0, 0, 0.2448], ["S", "3a", 0, 0, 0.3073], ["S", "3a", 0, 0, 0.3698], ["S", "3a", 0, 0, 0.4323], ["S", "3a", 0, 0, 0.4948], ["S", "3a", 0, 0, 0.5365], ["S", "3a", 0, 0, 0.599], ["S", "3a", 0, 0, 0.6615], ["S", "3a", 0, 0, 0.7448], ["S", "3a", 0, 0, 0.8073], ["S", "3a", 0, 0, 0.8907], ["S", "3a", 0, 0, 0.9531]], "relaxed_in": "r²SCAN", "before_relaxation": {"source": "a measured one from the Crystallography Open Database", "space_group": "R3m", "cell": {"a": 3.82, "c": 150.24}, "sites": [["Zn", "3a", 0, 0, 0], ["Zn", "3a", 0, 0, 0.0417], ["Zn", "3a", 0, 0, 0.1042], ["Zn", "3a", 0, 0, 0.1667], ["Zn", "3a", 0, 0, 0.2292], ["Zn", "3a", 0, 0, 0.2917], ["Zn", "3a", 0, 0, 0.3542], ["Zn", "3a", 0, 0, 0.4167], ["Zn", "3a", 0, 0, 0.4792], ["Zn", "3a", 0, 0, 0.5208], ["Zn", "3a", 0, 0, 0.5833], ["Zn", "3a", 0, 0, 0.6458], ["Zn", "3a", 0, 0, 0.7292], ["Zn", "3a", 0, 0, 0.7917], ["Zn", "3a", 0, 0, 0.875], ["Zn", "3a", 0, 0, 0.9375], ["S", "3a", 0, 0, 0.0156], ["S", "3a", 0, 0, 0.0573], ["S", "3a", 0, 0, 0.1198], ["S", "3a", 0, 0, 0.1823], ["S", "3a", 0, 0, 0.2448], ["S", "3a", 0, 0, 0.3073], ["S", "3a", 0, 0, 0.3698], ["S", "3a", 0, 0, 0.4323], ["S", "3a", 0, 0, 0.4948], ["S", "3a", 0, 0, 0.5365], ["S", "3a", 0, 0, 0.599], ["S", "3a", 0, 0, 0.6615], ["S", "3a", 0, 0, 0.7448], ["S", "3a", 0, 0, 0.8073], ["S", "3a", 0, 0, 0.8906], ["S", "3a", 0, 0, 0.9531]]}}, "notes_on_the_results": {"notes": ["Through its 4 S, each Zn shares corners with 12 Zn (Zn–S–Zn 109 to 110°).", "Another structure of this formula, a measured one (COD 9000107) in space group F-43m, is level with the crystal, and has nearly the same volume.", "No moments survive from a start with parallel spins.", "The band gap is direct, at Γ."]}, "run_times": {"relaxation_and_ground_state": ["The learned potential PET-MAD, first guess at the structure, which DFT may not use (32 atoms): 14 s on 4 vCPUs (AMD EPYC).", "r²SCAN single point (32 atoms, 49 k-points, spin-polarised): 14 s on 16 vCPUs (AMD EPYC).", "r²SCAN single point (32 atoms, 100 k-points): 75 s on 4 vCPUs (Intel Xeon Platinum 8488C).", "r²SCAN relaxation (32 atoms, 49 k-points, 3 steps): 45 s on 4 vCPUs (Intel Xeon Platinum 8375C).", "r²SCAN single point with band energies, 2 runs (32 atoms, 49 k-points): 75 s (bands at 6 k-points) and 1.8 min (bands at 24 k-points) on 4 vCPUs (Intel Xeon).", "Together these used 25 vCPU-minutes."]}}